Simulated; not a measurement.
{"formula": "Ba2CeCdS5", "space_group": "Cmc2_1", "property": "Bader charges", "method": {"name": "r²SCAN+rVV10, with Bader's analysis of the density", "program": "our DFT code", "known_error": "In our tests on over 100 crystals, our DFT code's and VASP's mean charges of an element differed by 0.01 e in the median, and by about 0.3 e at most, in perchlorates, where our DFT code's match a calculation with all the electrons."}, "notes": ["Sites are numbered by element in the order of the structure's list, and are given only where an element's atoms differ by 0.05 e or more.", "A Bader charge is not an oxidation state: in a salt it's usually smaller, and in an alloy it also counts how the atoms share the space.", "Our own script averages the atoms' charges, and gives any maximum of the density on a bond between two like atoms of a non-metal or metalloid to those atoms.", "The remaining notes are on the crystal's structure and ground state.", "r²SCAN leaves the 4f electron of trivalent Ce at the Fermi level, which can make an insulator a metal. A partly filled 4f shell has several states in r²SCAN, and a calculation can end in one that is up to 0.1 eV per atom above the lowest."], "caution": "The crystal's structure or ground state is in some doubt; see the notes after the results.", "values": {"mean_charges_e": {"Ba": 1.49, "Ce": 1.95, "Cd": 0.86, "S": -1.16}, "charges_of_unlike_sites_e": {"S1": -1.0, "S2": -1.17, "S3": -1.18, "S4": -1.24, "S5": -1.19}, "mean_basin_volumes_Å3": {"Ba": 26.2, "Ce": 18.7, "Cd": 19.3, "S": 30.0}}, "structure": {"cell": {"a": 4.214, "b": 17.79, "c": 12.829}, "sites": [["Ba", "4a", 0, 0.1086, 0], ["Ba", "4a", 0, 0.1278, 0.3772], ["Ce", "4a", 0, 0.2086, 0.6738], ["Cd", "4a", 0, 0.4596, 0.2336], ["S", "4a", 0, 0.0568, 0.6294], ["S", "4a", 0, 0.2866, 0.0357], ["S", "4a", 0, 0.3082, 0.3135], ["S", "4a", 0, 0.3575, 0.6849], ["S", "4a", 0, 0.4959, 0.914]], "relaxed_in": "r²SCAN+rVV10", "starting_structure": "a calculated one from the Alexandria database"}, "ground_state": {"method": "r²SCAN+rVV10", "program": "our DFT code", "energy_above_hull_meV_per_atom": 6, "magnetic_order": "none"}, "notes_on_the_results": {"notes": ["The remaining notes are on the crystal's structure and ground state.", "At its size, the gap in r²SCAN+rVV10 is typically 20 to 40% too narrow, by our tests, and can be under half the real one.", "Its Ce comes out tetravalent, with no moment, which is doubtful in a compound without N, O, F or Cl: in our tests Ce was trivalent in all 30 such compounds that had a gap and a measured structure, though most of their formulas ask for that. So the real crystal, if it exists, may have moments on Ce, and then a narrower gap or none, whatever the method's usual error."]}, "run_times": {"this_property": ["Our DFT code, r²SCAN+rVV10 single point with Bader charges (18 atoms, 96 k-points): 70 s on 16 vCPUs (Intel Xeon)."]}}